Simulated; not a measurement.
{"formula": "ScB2", "space_group": "P6/mmm", "property": "dilute substitutional solute", "of": {"solute": "Rh"}, "method": {"name": "r²SCAN supercell, relaxed in a fixed cell and corrected for its strain", "program": "dft", "known_error": "In pure non-magnetic metals, plain r²SCAN missed 22 measured heats of solution by 0.13 eV on average and up to 0.5, 32 changes of volume by 0.6 Å³ and up to 3.8, with transition metals' the worst, and 18 bindings with a vacancy by 0.07 eV and up to 0.2, and all three heats at saturation were 0.3 to 0.7 eV too high; no compound was checked."}, "notes": ["One atom of Rh took the place of one of Sc or B in a supercell of 81 atoms that repeats every 9.4 Å, and the atoms were relaxed in the fixed cell. Each of two unlike sites was calculated."], "values": {"replaces": "Sc", "heat_of_solution_from_its_element_eV": -0.76, "chemical_potential_of_the_replaced_atom_for_that_heat_from_its_element_eV": -2.66, "heat_of_solution_at_saturation_eV": 0.85, "change_of_volume_Å3_per_solute_atom": -6.9, "strongest_binding_with_a_neighbouring_vacancy_that_is_not_rare_at_that_chemical_potential_eV": 0.16, "that_vacancy_is_of": "Sc"}, "structure": {"cell": {"a": 3.142, "c": 3.526}, "sites": [["Sc", "1a", 0, 0, 0], ["B", "2d", "1/3", "2/3", 0.5]], "relaxed_in": "r²SCAN", "starting_structure": "a measured one from the Crystallography Open Database"}, "ground_state": {"method": "r²SCAN", "program": "dft", "energy_above_hull_meV_per_atom": 0, "magnetic_order": "none"}, "notes_on_the_results": {"notes": ["Its heat of solution on Sc is −0.76 eV, counted from fcc Rh (space group Fm-3m), so dissolving it gives off heat. That is for the growth of the host that favours the solute most, with a chemical potential, counted from the element at 0 K, of −2.66 eV for Sc, in equilibrium with solid ScB₁₂ from the Materials Project. The heat would be 1.71 eV on B, in the growth that favours each. So those differences needn't be site preferences. The Rh prefers the site of Sc to that of B by 3.80 eV where the host is grown poorest in Sc, and the site of B to that of Sc by 0.19 eV where it is poorest in B. At saturation the heat on Sc is 0.85 eV, with chemical potentials, counted from the elements at 0 K, of −0.66 eV for Rh and −1.71 eV for Sc, in equilibrium with solid Sc₂RhB₆ from the Materials Project. The higher the heat at saturation, the less dissolves.", "With the Rh on Sc, relaxing moves the nearest atoms: 12 B by under 0.01 Å. The Rh stays on the site, and as nearest neighbours has 12 B at 2.53 Å. By the cell's stress and the host's bulk modulus, each atom of Rh would shrink the crystal by 6.9 Å³, or 69% of a mean atom's volume. For the fixed cell's strain, 0.02 eV has been taken off its energy there. For a large misfit, larger cells changed the heats by up to 0.2 eV in our three tests, and may change them by more. The Rh has next to no moment.", "On B the Rh would change the volume by +13.6 Å³, and has 3 B at 2.03 Å.", "Its binding energy with a vacancy of Sc at 3.14 Å is 0.16 eV, so they attract. There the Rh, which is on Sc, moves 0.01 Å away from the empty site. With other neighbours it is 0.44 eV for B at 2.53 Å and 0.12 eV for Sc at 3.53 Å. Each is counted from the solute and the vacancy in cells of their own, with every cell corrected for its strain. A lone vacancy takes 2.55 eV on Sc and 3.43 eV on B, in the growth for which the heat of solution is given. A kind that takes over 0.3 eV more than the cheapest is rare, and its binding doesn't count.", "No site between the atoms was calculated. Each cell was relaxed again after the Rh, or a lone vacancy's neighbour, had been pushed 0.3 Å off its place, so that no symmetry could hold it. That gained no more than 0.02 eV. A lower form may still have been missed. Zero-point motion and the entropy of vibrations are left out."]}, "run_times": {"this_property": ["Choice of a supercell: 3 s on 16 vCPUs (Intel Xeon).", "r²SCAN single point, 3 runs (3 atoms, 18×18×18 k-mesh): 8 s each on 4 vCPUs (AMD EPYC), summing to 24 s.", "r²SCAN single point, 17 runs: from 22 s (80 atoms, 3×3×3 k-mesh, spin-polarised) to 2.5 min (80 atoms, 6×6×6 k-mesh) on 16 vCPUs (AMD EPYC), summing to 16 min.", "r²SCAN relaxation in a fixed cell, 21 runs (3×3×3 k-mesh): from 14 s to 72 s (both of those: 81 atoms, 5 steps) on 16 vCPUs (AMD EPYC), summing to 13 min.", "Together these used 7.8 vCPU-hours.", "Its runs, timed or not, include those on the perfect crystal, but not any shared ones behind its elements' energies and its competing phases."]}}